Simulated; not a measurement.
{"formula": "LiTiF5", "space_group": "C2/c", "property": "point defect", "of": {"defect": "interstitial F"}, "method": {"name": "HSE06 supercell at one k-point, with the atoms held where r²SCAN left them after a search in PBEsol, and corrected for its size", "program": "VASP 6.6.1, with our DFT code for the band gap and the permittivities, and pydefect 0.10.1 for the correction"}, "notes": ["Charges from +1 to −1 were calculated, in a supercell of 70 atoms whose images lie 10.1 Å apart. There, at one mean-value k-point, away from Γ, VASP relaxed nine defect structures with PBEsol, and then, with r²SCAN, the best at each charge that the defect held. A relaxation stops, often at its first step in the second functional, once it is predicted to gain under 4 meV more in the first or 8 meV in the second, and that gain is counted. One that runs out of steps may have up to 50 meV left. The size correction (after Kumagai and Oba) uses a static permittivity of 5 to 26 by axis.", "Only its likeliest places were calculated, so a lower one may have been missed. Only the nearest neighbours are listed, so longer bonds may be left out.", "The remaining notes are on the crystal's structure and ground state.", "The gap of a halide in r²SCAN is typically 25 to 35% too narrow, by our tests."], "caution": "Some of these results are doubtful; see the notes after them.", "values": {"host_band_gap_eV": 6.38, "stable_charges": [1, -1], "further_charges_may_be_stable": true, "transition_levels": [{"charges": "+1/-1", "above_valence_band_eV": 2.01, "below_conduction_band_eV": 4.36}]}, "structure": {"cell": {"a": 8.129, "b": 6.733, "c": 7.559, "beta": 118.66}, "sites": [["Li", "4e", 0, 0.4414, 0.25], ["Ti", "4a", 0, 0, 0], ["F", "4e", 0, 0.9296, 0.25], ["F", "8f", 0.0299, 0.2632, 0.4564], ["F", "8f", 0.2445, 0.4653, 0.861]], "relaxed_in": "r²SCAN", "starting_structure": "a calculated one from the Alexandria database"}, "ground_state": {"method": "r²SCAN", "program": "our DFT code", "energy_above_hull_meV_per_atom": 12, "magnetic_order": "none"}, "notes_on_the_results": {"notes": ["VASP then ran HSE06 on three of the defect's structures and on the perfect cell, with the atoms held. Those are the states that were stable in r²SCAN or might become so, and the hybrid hasn't tested any other charge. The valence-band top is the perfect cell's highest level, moved by r²SCAN's step from its k-point to the true top, and the gap of 6.4 eV is HSE06's by our DFT code.", "As the Fermi level rises through the gap, the defect's charge goes from +1 to −1. (+1/−1) lies 2.01 eV above the valence-band top and 4.36 eV below the conduction-band bottom. It takes more than one electron at once, but there the charge 0 lies 0.04 eV higher, so near that a negative U isn't shown.", "Counting from the valence-band top, the study from r²SCAN's energies, in the same gap, has (+1/0) at 1.77 eV; (0/−1) at 2.03 eV.", "At a charge of −1, it has 2 Ti at 2.01 to 2.04 Å, 1 Li at 2.07 Å and 3 F at 2.23 to 2.32 Å, and 3 F atoms have moved 0.6 to 0.8 Å away from it. At a charge of +1, it has 1 F at 1.43 Å, and 2 Li atoms have moved 1.0 Å off their sites.", "At a charge of +1, HSE06 leaves a force of 1.5 eV/Å, net of any in the perfect cell, on an atom, so that state might gain up to some tenths of an eV by relaxing.", "HSE06 often makes so wide a gap too narrow, by a few tenths of an eV or, in the widest, by over 2 eV, so levels may lie further from one edge or both than is given, and one just inside the true gap may be missed."], "on_the_method": {"known_error": "This sort of defect wasn't checked systematically, but donors' levels deeper than 0.1 eV were 0.3 eV from measured ones on average, and anion vacancies' 0.5 eV."}}, "run_times": {"this_property": ["Our DFT code, r²SCAN single point (14 atoms, 63 k-points): 12 s on 4 vCPUs (Intel Xeon).", "Our DFT code, HSE06 single point with band energies (14 atoms, 32 k-points, bands at 1 k-point): 27 s on 16 vCPUs (Intel Xeon).", "Our DFT code, r²SCAN single point with band energies (14 atoms, 128 k-points, bands at 4 k-points): 10 s on 4 vCPUs (Intel Xeon).", "Our DFT code, r²SCAN DFPT Γ-point phonons, permittivity and Born charges with their ground state (14 atoms, 63 k-points, further k-points of its own for the field's response): 40 s on 16 vCPUs (Intel Xeon).", "pydefect, finite-size charge corrections, 11 runs: 1 to 2 s each on 4 vCPUs, summing to 21 s.", "Its runs, timed or not, include those on the perfect crystal, and the semilocal search for the defect's structures."]}}